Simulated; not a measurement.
{"formula": "TaMnRu2", "space_group": "Fm-3m", "property": "Bader charges", "method": {"name": "r²SCAN, with Bader's analysis of the density", "program": "our DFT code", "known_error": "In our tests on over 100 crystals, our DFT code's and VASP's mean charges of an element differed by 0.01 e in the median, and by about 0.3 e at most, in perchlorates, where our DFT code's match a calculation with all the electrons."}, "notes": ["A Bader charge is not an oxidation state: in a salt it's usually smaller, and in an alloy it also counts how the atoms share the space.", "Our own script averages the atoms' charges, and gives any maximum of the density on a bond between two like atoms of a non-metal or metalloid to those atoms.", "Electrons between the atoms, as in an electride, count as an atom's unless the density has a maximum there.", "The values leave out spin–orbit coupling.", "The remaining notes are on the crystal's structure and ground state.", "r²SCAN can give a metal moments that are too large, or that the real one lacks, and can choose the wrong order."], "caution": "The crystal's structure or ground state is in some doubt; see the notes after the results.", "values": {"mean_charges_e": {"Ta": 1.31, "Mn": 0.7, "Ru": -1.01}, "mean_basin_volumes_Å3": {"Ta": 13.0, "Mn": 10.6, "Ru": 17.7}}, "structure": {"cell": {"a": 6.181}, "sites": [["Ta", "4a", 0, 0, 0], ["Mn", "4b", 0.5, 0.5, 0.5], ["Ru", "8c", 0.25, 0.25, 0.25]], "relaxed_in": "r²SCAN", "starting_structure": "a calculated one from the Open Quantum Materials Database"}, "ground_state": {"method": "r²SCAN", "program": "our DFT code", "energy_above_hull_meV_per_atom": 0, "magnetic_order": "antiferromagnetic"}, "notes_on_the_results": {"notes": ["The remaining notes are on the crystal's structure and ground state.", "In its magnetic order, a distortion strains the crystal by up to 0.5% and shifts atoms by up to 0.01 Å, which is averaged out in the structure that is given."]}, "run_times": {"this_property": ["Our DFT code, r²SCAN single point with Bader charges (8 atoms, 2,048 k-points, spin-polarised): 38 s on 16 vCPUs (AMD EPYC)."]}}